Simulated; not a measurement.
{"formula": "Rb2Ag2PuS4", "space_group": "C2/m", "property": "magnetic ground state among collinear orders", "method": {"name": "r²SCAN+rVV10", "program": "dft", "known_error": "On compounds of Ce, Yb and the actinides in our tests, it told rightly whether a magnet has a net moment or is an antiferromagnet in 29 of 41, and gave moments to 30 of 43 that have no magnetic order."}, "notes": ["The moments are spins alone, and a site's is that within a sphere whose radius is about 0.4 of its atom's shortest bond.", "A label such as S1 counts that element's sites, in the structure's order.", "The values with spin–orbit coupling rest on a further run, with no atom moved and the spins started along c. All the others leave it out. A small change in an actinide's spin doesn't show that the coupling matters little.", "A partly filled 5f shell has several states in r²SCAN, and a calculation can end in one that is up to 0.1 eV per atom above the lowest, with another gap and another ranking of the magnetic orders.", "The moments on plutonium are the spins alone, without the orbital moment, which opposes the spin and is usually as large or larger. The real moments on plutonium, and their order, may be quite different, or they may vanish. With five 5f electrons plutonium's real moment is about 1 μB at most, and with six it is zero, so a larger spin here doesn't mean a larger real moment.", "r²SCAN puts the filled 5f levels of plutonium too high and the empty ones too low, so the real gap may be much wider than r²SCAN's.", "With spin–orbit coupling a gap in r²SCAN+rVV10 is usually too narrow, so it needn't be nearer the real one than the gap without."], "caution": "Some of these results are doubtful; see the notes after them.", "structure": {"cell": {"a": 14.951, "b": 4.115, "c": 7.789, "beta": 109.85}, "sites": [["Rb", "4i", 0.1348, 0, 0.5667], ["Ag", "4i", 0.3199, 0, 0.0201], ["Pu", "2a", 0, 0, 0], ["S", "4i", 0.1903, 0, 0.1864], ["S", "4i", 0.4896, 0, 0.2283]], "relaxed_in": "r²SCAN+rVV10", "starting_structure": "a calculated one from the Alexandria database"}, "values": {"magnetic_order": "antiferromagnetic", "kind_of_order_is_decided_in_this_method": false, "net_moment_μB_per_formula_unit": 0.0, "site_moments_μB": {"Pu": [4.15, -4.15], "S1": [0.08, -0.08], "S2": [0.08, -0.08]}, "with_spin_orbit": {"sizes_of_spin_moments_μB": {"Pu": 3.93}}, "without_it_on_the_same_k_points": {"sizes_of_spin_moments_μB": {"Pu": 4.15}}, "list_of_orders": [{"order": "the ground state's order (spins opposed in none of the Pu–Pu pairs at 4.12 Å, none at 7.75 Å and all at 7.79 Å)", "energy_meV_per_magnetic_atom": -0.5}, {"order": "spins opposed in none of the Pu–Pu pairs at 4.12 Å, none at 7.75 Å and half at 7.79 Å", "energy_meV_per_magnetic_atom": -0.4}, {"order": "parallel spins", "energy_meV_per_magnetic_atom": 0}, {"order": "spins opposed in none of the Pu–Pu pairs at 4.12 Å, all at 7.75 Å and all at 7.79 Å", "energy_meV_per_magnetic_atom": 2.5}, {"order": "spins opposed in all of the Pu–Pu pairs at 4.12 Å, half at 7.75 Å and all at 7.79 Å", "energy_meV_per_magnetic_atom": 5.0}]}, "ground_state": {"method": "r²SCAN+rVV10", "program": "dft", "energy_above_hull_meV_per_atom": 0}, "notes_on_the_results": {"notes": ["By their coarse meshes of k-points, the list's energies can be several meV off.", "The magnetic order is undecided, since the lowest states are too close to rank with confidence. One of them has a net moment of 4.0 μB per formula unit, and the values are for another. Spins are parallel out to 7.75 Å, and opposed in all of the Pu–Pu pairs at 7.79 Å and in none at 8.23 Å. The spins form alternating (001) layers, 7.3 Å apart.", "This is the lowest state found from eight collinear starts. The list's distances and energies, per Pu, are from rougher runs with fewer k-points, on the structure relaxed from parallel spins. With the full k-points, and relaxed only where that promised a gain, this state lies 0.5 meV per Pu below parallel spins. Relaxing this order promised next to no gain, so its structure is the one to which the parallel start relaxed. In the rougher runs, an opposed order at +2.8 meV per Pu has a gap in r²SCAN+rVV10 that is 0.12 eV wider than parallel spins'. The list leaves out further states, from +2.8 up."]}}